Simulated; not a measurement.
{"formula": "CaMg5Bi4", "space_group": "P-3m1", "property": "effective masses", "method": {"name": "r²SCAN+rVV10 without spin–orbit coupling or phonons, as the bare bands' conductivity masses, averaged over each edge's carriers at 300 K", "program": "The DFT code and BoltzTraP2 26.3.1", "known_error": "In our tests on two lead chalcogenides, of whose gaps spin–orbit coupling takes much, masses without it were about four times the measured ones or more."}, "notes": ["A carrier's mass is the harmonic mean over directions.", "The distance to the next band is the least at one k-point, among the states within 0.1 eV of the edge.", "Coordinates of k are in the reciprocal axes of the conventional cell.", "The remaining notes are on the crystal's structure and ground state.", "Without spin–orbit coupling, the gap in r²SCAN+rVV10 of a compound of Pb, Bi or Po can be far wider than the real one, as it is in PbTe and Bi₂Te₃.", "With spin–orbit coupling a gap in r²SCAN+rVV10 is usually too narrow, so it needn't be nearer the real one than the gap without."], "caution": "Some of these results are doubtful; see the notes after them.", "values": {"electron_mass_mₑ": 0.29, "electron_masses_by_direction_mₑ": {"in the ab plane": 0.23, "along c": 0.59}, "electron_density_of_states_mass_mₑ": 1.2, "effective_density_of_conduction_states_at_300_K_per_cm3": 3.1e+19, "conduction_bottom_at": "near k = (0, 0.44, 0.25)", "distance_to_the_next_conduction_band_eV": 0.48, "hole_mass_mₑ": 0.24, "hole_masses_by_direction_mₑ": {"in the ab plane": 0.89, "along c": 0.097}, "hole_density_of_states_mass_mₑ": 0.44, "effective_density_of_valence_states_at_300_K_per_cm3": 7.3e+18, "valence_top_at": "Γ", "distance_to_the_next_valence_band_eV": 0.13}, "structure": {"cell": {"a": 4.69, "c": 15.036}, "sites": [["Ca", "1a", 0, 0, 0], ["Mg", "1b", 0, 0, 0.5], ["Mg", "2d", "1/3", "2/3", 0.1919], ["Mg", "2d", "1/3", "2/3", 0.6795], ["Bi", "2d", "1/3", "2/3", 0.3911], ["Bi", "2d", "1/3", "2/3", 0.8766]], "relaxed_in": "r²SCAN+rVV10", "starting_structure": "a calculated one, made by putting other elements into a structure from the Materials Project or the Crystallography Open Database and relaxing it with the learned potential PET-OMat"}, "ground_state": {"method": "r²SCAN+rVV10", "program": "dft", "energy_above_hull_meV_per_atom": 1, "magnetic_order": "none"}, "notes_on_the_results": {"notes": ["Spin–orbit coupling, which is left out, takes much of HSE06's gap, so the real masses may be far from these, and even several times lighter.", "With spin–orbit coupling HSE06 leaves little or no gap, so the real crystal may be a semimetal without these band edges."]}, "run_times": {"this_property": ["r²SCAN+rVV10 single point with band energies, 2 runs (10 atoms, 98 k-points): 9 s (bands at 1 k-point) and 14 s (bands at 27 k-points) on 4 vCPUs (AMD EPYC).", "r²SCAN+rVV10 single point with band energies, 5 runs (10 atoms, 98 k-points): from 10 s (bands at 246 k-points) to 18 s (bands at 320 k-points) on 16 vCPUs (AMD EPYC), summing to 68 s.", "BoltzTraP2, band interpolation and Boltzmann transport (10 atoms, 5 bands, 626 irreducible k-points): 19 s on 4 vCPUs (AMD EPYC).", "Together these used 21 vCPU-minutes."]}}